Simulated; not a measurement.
{"formula": "C8H20Cu4N2O18P4", "space_group": "P-1", "property": "Bader charges", "method": {"name": "r²SCAN+rVV10, with Bader's analysis of the density", "program": "our DFT code", "known_error": "In our tests on over 100 crystals, our DFT code's and VASP's mean charges of an element differed by 0.01 e in the median, and by about 0.3 e at most, in perchlorates, where our DFT code's match a calculation with all the electrons."}, "notes": ["Sites are numbered by element in the order of the structure's list, and are given only where an element's atoms differ by 0.05 e or more.", "A Bader charge is not an oxidation state: in a salt it's usually smaller, and in an alloy it also counts how the atoms share the space.", "Our own script averages the atoms' charges, and gives any maximum of the density on a bond between two like atoms of a non-metal or metalloid to those atoms.", "The remaining notes are on the crystal's structure and ground state.", "r²SCAN binds monovalent Cu in oxides too weakly against divalent Cu and the metal, by about 0.1 eV for each Cu atom in our test against measurement. So it makes Cu₂O unstable against CuO and Cu, though the real one is stable.", "Without a U, the gap in r²SCAN+rVV10 of a compound with moments on an open d shell can be several times too narrow.", "r²SCAN+rVV10 can choose the wrong magnetic order, or give one to a crystal that really has none."], "values": {"mean_charges_e": {"N": -1.29, "H": 0.36, "Cu": 1.28, "C": 0.1, "P": 3.64, "O": -1.39}, "charges_of_unlike_sites_e": {"H1": 0.64, "H2": 0.15, "H3": 0.14, "H4": 0.62, "H5": 0.05, "H6": 0.63, "H7": 0.65, "H8": 0.02, "H9": 0.64, "H10": 0.05, "Cu1": 1.34, "Cu2": 1.27, "Cu3": 1.25, "C1": 0.58, "C2": 0.56, "C3": -0.03, "C4": -0.71, "O1": -1.48, "O2": -1.24, "O3": -1.47, "O4": -1.48, "O5": -1.49, "O6": -1.24, "O7": -1.47, "O8": -1.17, "O9": -1.48}, "mean_basin_volumes_Å3": {"N": 12.2, "H": 3.9, "Cu": 10.5, "C": 9.3, "P": 3.4, "O": 15.7}}, "structure": {"cell": {"a": 6.251, "b": 7.887, "c": 10.754, "alpha": 87.47, "beta": 88.65, "gamma": 83.53}, "sites": [["N", "2i", 0.009, 0.1427, 0.4234], ["H", "2i", 0.0219, 0.6738, 0.928], ["H", "2i", 0.1671, 0.9733, 0.7025], ["H", "2i", 0.1832, 0.2358, 0.561], ["H", "2i", 0.2125, 0.2649, 0.1149], ["H", "2i", 0.2622, 0.6858, 0.4254], ["H", "2i", 0.2758, 0.3389, 0.7996], ["H", "2i", 0.3748, 0.8646, 0.9021], ["H", "2i", 0.3757, 0.8651, 0.3555], ["H", "2i", 0.3703, 0.0687, 0.8927], ["H", "2i", 0.4607, 0.3115, 0.5728], ["Cu", "1a", 0, 0, 0], ["Cu", "1e", 0.5, 0.5, 0], ["Cu", "2i", 0.0092, 0.3581, 0.3195], ["C", "2i", 0.0952, 0.9851, 0.6115], ["C", "2i", 0.1037, 0.1291, 0.5339], ["C", "2i", 0.3978, 0.7263, 0.371], ["C", "2i", 0.4165, 0.64, 0.2474], ["P", "2i", 0.1613, 0.6751, 0.1632], ["P", "2i", 0.4866, 0.4078, 0.2728], ["O", "2i", 0.0069, 0.4095, 0.7559], ["O", "2i", 0.0633, 0.2405, 0.1253], ["O", "2i", 0.0923, 0.8649, 0.1462], ["O", "2i", 0.2068, 0.5873, 0.0388], ["O", "2i", 0.2986, 0.6185, 0.664], ["O", "2i", 0.3022, 0.9734, 0.9307], ["O", "2i", 0.3111, 0.3421, 0.3561], ["O", "2i", 0.4188, 0.2963, 0.8336], ["O", "2i", 0.4924, 0.3322, 0.1418]], "relaxed_in": "r²SCAN+rVV10", "starting_structure": "a measured one from the Crystallography Open Database"}, "ground_state": {"method": "r²SCAN+rVV10", "program": "our DFT code", "energy_above_hull_meV_per_atom": 198, "magnetic_order": "antiferromagnetic"}, "notes_on_the_results": {"notes": ["The basins leave out 2% of the cell, where the density is under 0.001 electrons per bohr³."]}, "run_times": {"this_property": ["Our DFT code, r²SCAN+rVV10 single point with Bader charges (112 atoms, 45 k-points, spin-polarised): 4.0 min on 16 vCPUs (AMD EPYC)."]}}